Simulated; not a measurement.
{"formula": "Ca2SiO3(OH)2", "space_group": "Pbca", "property": "electric field gradients and quadrupole couplings", "method": {"name": "r²SCAN", "program": "dft", "known_error": "In our tests on 74 crystals, 83 quadrupole couplings of various elements lay typically 10% from the measured ones, and within 25% four times in five, though small ones can be far off."}, "notes": ["The gradients are for atoms at rest. Vzz is the tensor's principal value of largest size. A coupling is the size of eQVzz/h, for the isotope's tabulated quadrupole moment Q (Stone, IAEA, INDC(NDS)-0833, 2021). A site's number counts its element's sites in the structure's order.", "Our tests had no ²H. Where water or a CH₃, NH₃ or NH₄ group turns, a measured coupling is an average, and can be far smaller.", "The remaining notes are on the crystal's structure and ground state.", "The gap in r²SCAN is typically 20 to 30% too narrow, by our tests."], "structure": {"cell": {"a": 9.169, "b": 10.652, "c": 9.439}, "sites": [["Ca", "8c", 0.0054, 0.1117, 0.1546], ["Ca", "8c", 0.1695, 0.0688, 0.5164], ["H", "8c", 0.0587, 0.6204, 0.7614], ["H", "8c", 0.1002, 0.6766, 0.0688], ["Si", "8c", 0.2133, 0.1594, 0.8317], ["O", "8c", 0.0476, 0.6046, 0.1051], ["O", "8c", 0.0992, 0.1909, 0.7054], ["O", "8c", 0.1382, 0.0645, 0.9453], ["O", "8c", 0.1529, 0.5726, 0.7521], ["O", "8c", 0.2066, 0.7207, 0.4]], "relaxed_in": "r²SCAN", "starting_structure": "a measured one from the Crystallography Open Database"}, "values": {"sites": {"Ca1": {"Vzz_1e21_V_per_m2": -3.12, "asymmetry": 0.35, "isotope": "43Ca", "quadrupole_coupling_size_MHz": 3.08, "highest_NQR_line_MHz": 0.651}, "Ca2": {"Vzz_1e21_V_per_m2": 3.82, "asymmetry": 0.71, "isotope": "43Ca", "quadrupole_coupling_size_MHz": 3.77, "highest_NQR_line_MHz": 0.764}, "H1": {"Vzz_1e21_V_per_m2": 2.52, "asymmetry": 0.13, "isotope": "2H", "quadrupole_coupling_size_MHz": 0.174, "highest_NQR_line_MHz": 0.136}, "H2": {"Vzz_1e21_V_per_m2": 4.21, "asymmetry": 0.01, "isotope": "2H", "quadrupole_coupling_size_MHz": 0.291, "highest_NQR_line_MHz": 0.219}, "Si": {"Vzz_1e21_V_per_m2": 3.88, "asymmetry": 0.34}, "O1": {"Vzz_1e21_V_per_m2": 12.5, "asymmetry": 0.08, "Vzz_axis": "towards a neighbouring H", "isotope": "17O", "quadrupole_coupling_size_MHz": 7.71, "highest_NQR_line_MHz": 2.31}, "O2": {"Vzz_1e21_V_per_m2": 3.98, "asymmetry": 0.42, "Vzz_axis": "towards a neighbouring Si", "isotope": "17O", "quadrupole_coupling_size_MHz": 2.46, "highest_NQR_line_MHz": 0.716}, "O3": {"Vzz_1e21_V_per_m2": 4.21, "asymmetry": 0.23, "Vzz_axis": "towards a neighbouring Si", "isotope": "17O", "quadrupole_coupling_size_MHz": 2.6, "highest_NQR_line_MHz": 0.773}, "O4": {"Vzz_1e21_V_per_m2": 8.98, "asymmetry": 0.74, "Vzz_axis": "at 17° to the line to its nearest atom, an H", "isotope": "17O", "quadrupole_coupling_size_MHz": 5.56, "highest_NQR_line_MHz": 1.53}, "O5": {"Vzz_1e21_V_per_m2": 4.58, "asymmetry": 0.18, "Vzz_axis": "towards a neighbouring Si", "isotope": "17O", "quadrupole_coupling_size_MHz": 2.84, "highest_NQR_line_MHz": 0.846}}}, "ground_state": {"method": "r²SCAN", "program": "dft", "energy_above_hull_meV_per_atom": 0, "magnetic_order": "none"}, "notes_on_the_results": {"notes": ["By Löwdin's projections, O1's p orbital along the axis of Vzz holds 1.49 electrons, and the two across it 1.81 each on average; O4's p orbital along the axis of Vzz holds 1.53 electrons, and the two across it 1.79 each on average; O5's p orbital along the axis of Vzz holds 1.64 electrons, and the two across it 1.76 each on average. These counts move charge from anions to cations, so they compare only between sites with like neighbours, and to about 0.03 electron. In our tests such counts followed large changes of a gradient, but not always those of about 10%."]}, "run_times": {"this_property": ["r²SCAN single point with electric field gradients (80 atoms, 54 k-points): 38 s on 16 vCPUs (AMD EPYC).", "r²SCAN single point (80 atoms, 54 k-points): 55 s on 16 vCPUs (AMD EPYC).", "Together these used 25 vCPU-minutes."]}}